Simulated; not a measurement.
{"formula": "Tl2CS3", "space_group": "C2/c", "property": "phonon spectrum", "method": {"name": "harmonic phonons by finite displacements in r²SCAN+rVV10", "program": "The DFT code for the forces and phonopy 4.13 for the interpolation, with our own scripts for the force constants and sums", "known_error": "In our tests of r²SCAN on insulators without moments, the highest optical frequency at Γ, without any longitudinal shift, was typically 1.3% from the measured one (91 crystals) and the entropy at 298 K 1.2% (62), with nine in ten within about 6 and 4%, but one soft polar mode was 30% too low."}, "notes": ["The force constants are from frozen waves at 6 distinct wavevectors, on a superlattice that is at least 12 Å across.", "The LO–TO splitting is from Born charges and ε∞ found by perturbation theory with r²SCAN.", "The optical frequencies at Γ are without the shift of the longitudinal modes.", "The sums over the modes are given whether or not the crystal survives to each temperature, and leave out anharmonicity and thermal expansion.", "An instability between the calculated wavevectors could be missed, as could a weak one to a uniform strain.", "The Debye temperature is that of a Debye spectrum with the same mean frequency, and can lie far from the usual one, which rests on the sound waves.", "The dispersion's lines are in the reciprocal axes of the conventional cell, and run from Γ up to the wave that doubles the primitive cell. A point with * is interpolated, which is least sure for the lowest branches, and can make a real mode imaginary. At ζ = 0 the longitudinal modes have their shift for that direction.", "Wavevectors q are in the reciprocal axes of the conventional cell.", "The vibrations are calculated without spin–orbit coupling, which can shift them with such heavy atoms.", "The remaining notes are on the crystal's structure and ground state.", "The gap in r²SCAN+rVV10 is typically 20 to 30% too narrow, by our tests."], "caution": "The crystal's structure or ground state is in some doubt; see the notes after the results.", "values": {"has_imaginary_modes": false, "highest_frequency_cm-1": 920, "optical_frequencies_at_gamma_cm-1": [31, 32, 37, 38, 39, 43, 46, 52, 54, 77, 81, 81, 85, 88, 96, 100, 103, 119, 137, 137, 147, 310, 313, 316, 321, 497, 501, 510, 514, 887, 889, 900, 916], "highest_longitudinal_frequency_at_gamma_cm-1": 920, "frequencies_at_zone_boundary_cm-1": {"q = (0, 0, 1/2)": [18, 18, 27, 27, 38, 38, 41, 41, 43, 43, 53, 53, 80, 80, 83, 83, 91, 91, 116, 116, 123, 123, 153, 153, 312, 312, 319, 319, 499, 499, 512, 512, 897, 897, 911, 911], "q = (1, 0, 1/2)": [20, 20, 34, 34, 37, 37, 40, 40, 48, 48, 60, 60, 86, 86, 95, 95, 102, 102, 111, 111, 132, 132, 151, 151, 313, 313, 319, 319, 500, 500, 512, 512, 889, 889, 901, 901], "q = (1/2, 1/2, 0)": [20, 22, 26, 29, 36, 37, 41, 43, 45, 51, 56, 59, 82, 85, 88, 100, 102, 104, 105, 121, 122, 142, 146, 150, 310, 312, 315, 316, 498, 500, 511, 512, 892, 900, 908, 910], "q = (1/2, 1/2, 1/2)": [22, 22, 27, 31, 32, 38, 41, 45, 46, 48, 57, 60, 82, 85, 90, 91, 105, 106, 108, 120, 120, 132, 146, 160, 311, 312, 314, 317, 494, 502, 511, 513, 894, 902, 905, 909], "q = (1, 0, 0)": [23, 24, 30, 32, 32, 37, 40, 42, 44, 50, 59, 69, 79, 80, 94, 96, 98, 104, 107, 122, 137, 138, 151, 152, 313, 316, 317, 317, 495, 504, 511, 513, 889, 896, 898, 905]}, "dispersion_cm-1": {"(ζ, 0, 0)": {"ζ = 0": [0, 0, 0, 31, 32, 38, 39, 39, 43, 46, 52, 54, 79, 81, 85, 88, 91, 100, 103, 119, 123, 137, 137, 148, 310, 313, 317, 321, 499, 501, 511, 514, 889, 900, 902, 916], "ζ = 1/2*": [20, 22, 28, 29, 33, 38, 40, 41, 47, 48, 51, 60, 84, 85, 86, 86, 95, 100, 107, 121, 135, 137, 137, 150, 311, 315, 318, 319, 498, 501, 512, 513, 889, 898, 904, 908], "ζ = 1": [23, 24, 30, 32, 32, 37, 40, 42, 44, 50, 59, 69, 79, 80, 94, 96, 98, 104, 107, 122, 137, 138, 151, 152, 313, 316, 317, 317, 495, 504, 511, 513, 889, 896, 898, 905]}, "(0, ζ, 0)": {"ζ = 0": [0, 0, 0, 31, 33, 37, 38, 39, 43, 46, 52, 57, 77, 81, 85, 88, 96, 97, 103, 116, 119, 137, 137, 147, 310, 314, 316, 321, 497, 501, 511, 514, 887, 889, 916, 920], "ζ = 1/2*": [17, 22, 28, 32, 37, 40, 43, 43, 45, 46, 56, 60, 81, 86, 94, 98, 100, 101, 109, 119, 128, 139, 144, 151, 311, 313, 314, 316, 494, 503, 510, 513, 897, 898, 904, 911], "ζ = 1": [23, 24, 30, 32, 32, 37, 40, 42, 44, 50, 59, 69, 79, 80, 94, 96, 98, 104, 107, 122, 137, 138, 151, 152, 313, 316, 317, 317, 495, 504, 511, 513, 889, 896, 898, 905]}, "(0, 0, ζ)": {"ζ = 0": [0, 0, 0, 31, 32, 37, 38, 39, 43, 46, 52, 54, 78, 81, 85, 88, 89, 100, 103, 119, 128, 137, 137, 152, 310, 313, 320, 321, 497, 501, 511, 514, 889, 900, 904, 916], "ζ = 1/4*": [10, 12, 25, 29, 33, 36, 40, 41, 42, 45, 52, 54, 78, 81, 85, 85, 91, 93, 107, 120, 125, 130, 144, 154, 310, 314, 320, 320, 497, 500, 511, 513, 892, 900, 906, 915], "ζ = 1/2": [18, 18, 27, 27, 38, 38, 41, 41, 43, 43, 53, 53, 80, 80, 83, 83, 91, 91, 116, 116, 123, 123, 153, 153, 312, 312, 319, 319, 499, 499, 512, 512, 897, 897, 911, 911]}}, "density_of_states": {"bin_width_cm-1": 50, "percent_of_modes": [27, 20, 17, 3, 0, 0, 11, 0, 0, 3, 8, 0, 0, 0, 0, 0, 0, 6, 5]}, "mean_frequency_cm-1": 241, "mean_frequency_by_element_cm-1": {"Tl": 43, "C": 673, "S": 229}, "debye_temperature_of_the_mean_frequency_K": 463, "widest_gap_cm-1": 373, "branch_groups": [{"branches": 12, "range_cm-1": [0, 69], "kinetic_energy_percent": {"Tl": 93}}, {"branches": 12, "range_cm-1": [77, 160], "kinetic_energy_percent": {"S": 88}}, {"branches": 4, "range_cm-1": [308, 321], "kinetic_energy_percent": {"S": 95}}, {"branches": 2, "range_cm-1": [494, 504], "kinetic_energy_percent": {"C": 90}}, {"branches": 2, "range_cm-1": [510, 514], "kinetic_energy_percent": {"S": 100}}, {"branches": 4, "range_cm-1": [887, 920], "kinetic_energy_percent": {"C": 83, "S": 17}}], "zero_point_energy_meV_per_atom": 44.8, "vibrational_free_energy_meV_per_atom": {"50 K": 43, "100 K": 35, "200 K": 8, "298 K": -29, "600 K": -180, "1000 K": -436}, "vibrational_entropy_J_per_K_mol_atoms": {"50 K": 10.2, "100 K": 19.5, "200 K": 31.6, "298 K": 39.6, "600 K": 55.3, "1000 K": 67.6}, "isochoric_heat_capacity_J_per_K_mol_atoms": {"50 K": 11.3, "100 K": 15.5, "200 K": 19.2, "298 K": 21.1, "600 K": 23.6, "1000 K": 24.4}, "isochoric_specific_heat_at_298_K_J_per_g_K": 0.245, "mean_on_site_force_constant_N_per_m": {"Tl": 28, "C": 376, "S": 171}, "rms_displacement_along_one_axis_at_298_K_Å": {"Tl": 0.192, "C": 0.146, "S": 0.17}, "rms_displacement_along_one_axis_at_0_K_Å": {"Tl": 0.049, "C": 0.062, "S": 0.064}, "rms_displacement_by_axis_at_298_K_Å": {"Tl": {"a": 0.195, "b": 0.203, "c": 0.18}, "C": {"a": 0.139, "b": 0.152, "c": 0.147}, "S": {"a": 0.191, "b": 0.16, "c": 0.17}}}, "measured": ["Measured on Tl2CS3 (phase not stated): heat capacity 136.5 J/(mol K) (298 K).", "Measured on Tl2CS3 (phase not stated): heat capacity 136.5 J/(mol K), or 22.75 J/(K·mol of atoms) (298 K)."], "structure": {"cell": {"a": 11.363, "b": 6.228, "c": 9.117, "beta": 118.25}, "sites": [["Tl", "8f", 0.1614, 0.3239, 0.1299], ["C", "4e", 0, 0.9544, 0.25], ["S", "4e", 0, 0.6782, 0.25], ["S", "8f", 0.1127, 0.0936, 0.4212]], "relaxed_in": "r²SCAN+rVV10", "starting_structure": "a calculated one from the Materials Project"}, "ground_state": {"method": "r²SCAN+rVV10", "program": "dft", "energy_above_hull_meV_per_atom": 90, "magnetic_order": "none"}, "notes_on_the_results": {"notes": ["The zone's boundary is listed only where a wave doubles the cell. The softest mode there has 89% of its kinetic energy on Tl. Tl moves furthest.", "The remaining notes are on the crystal's structure and ground state.", "The crystal's relaxation moved far from the starting structure."]}, "run_times": {"this_property": ["r²SCAN+rVV10 single point (12 atoms, 96 k-points): 14 s on 4 vCPUs (AMD EPYC).", "r²SCAN+rVV10 single point, 84 runs: from 7 s (12 atoms, 96 k-points) to 25 s (24 atoms, 48 k-points) on 16 vCPUs, summing to 22 min.", "r²SCAN DFPT permittivity and Born charges with their ground state (12 atoms, 60 k-points, further k-points of its own for the field's response): 20 s on 16 vCPUs (AMD EPYC).", "phonopy, phonon spectrum and thermal properties from given force constants (12 atoms): 9 s on 4 vCPUs (Intel Xeon).", "phonopy, phonon density of states from given force constants (12 atoms): 4 s on 4 vCPUs (Intel Xeon).", "phonopy, phonon dispersion from given force constants (12 atoms): 1 s on 4 vCPUs (Intel Xeon).", "Together these used 6.0 vCPU-hours."]}}